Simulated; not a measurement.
{"formula": "Gd2W3O12", "space_group": "C2/c", "property": "phonon spectrum", "method": {"name": "harmonic phonons by finite displacements in r²SCAN", "program": "The DFT code for the forces and phonopy 4.13 for the interpolation, with our own scripts for the force constants and sums", "known_error": "In our tests of r²SCAN on magnetic insulators, mostly with a U, the highest optical frequency at Γ, without any longitudinal shift, was typically 1% from the measured one and at worst 35% (17 crystals), and the entropy, which lacks the spins' part, up to 22% too low (4)."}, "notes": ["The force constants are from frozen waves at 6 distinct wavevectors, on a superlattice that is at least 13 Å across.", "The LO–TO splitting is from Born charges and ε∞ found by perturbation theory with PBEsol+U, on the crystal as relaxed in PBEsol+U, with a U of 6.2 eV on W, so the longitudinal modes and the highest frequency are less sure than the rest.", "The optical frequencies at Γ are without the shift of the longitudinal modes.", "The sums over the modes are given whether or not the crystal survives to each temperature, and leave out anharmonicity, thermal expansion and the spins' part.", "An instability between the calculated wavevectors could be missed, as could a weak one to a uniform strain.", "The Debye temperature is that of a Debye spectrum with the same mean frequency, and can lie far from the usual one, which rests on the sound waves.", "The dispersion's lines are in the reciprocal axes of the conventional cell, and run from Γ up to the wave that doubles the primitive cell. A point with * is interpolated, which is least sure for the lowest branches, and can make a real mode imaginary. At ζ = 0 the longitudinal modes have their shift for that direction. Only the lowest and the highest modes are listed, and … stands for the rest.", "Wavevectors q are in the reciprocal axes of the conventional cell. After ≡ comes the shortest equivalent one.", "The values leave out spin–orbit coupling.", "The remaining notes are on the crystal's structure and ground state.", "In a wide-gap oxide of Ti, V, Nb, Ta, Mo or W, the gap in r²SCAN is typically 0 to 15% below the measured edge of absorption, by our tests.", "r²SCAN can choose the wrong magnetic order, or give one to a crystal that really has none."], "caution": "The crystal's structure or ground state is in some doubt; see the notes after the results.", "structure": {"cell": {"a": 7.67, "b": 11.437, "c": 11.44, "beta": 109.84}, "sites": [["Gd", "8f", 0.1779, 0.1267, 0.0933], ["W", "4e", 0, 0.8816, 0.25], ["W", "8f", 0.1564, 0.3574, 0.5516], ["O", "8f", 0.0132, 0.041, 0.891], ["O", "8f", 0.0722, 0.2986, 0.9587], ["O", "8f", 0.1125, 0.2128, 0.4228], ["O", "8f", 0.1382, 0.4665, 0.4412], ["O", "8f", 0.1967, 0.2081, 0.7798], ["O", "8f", 0.2253, 0.4301, 0.6985]], "relaxed_in": "r²SCAN", "starting_structure": "a calculated one from the Materials Project"}, "values": {"has_imaginary_modes": false, "highest_frequency_cm-1": 973, "optical_frequencies_at_gamma_cm-1": [40, 55, 68, 74, 78, 78, 80, 83, 95, 98, 102, 106, 115, 116, 121, 125, 127, 129, 132, 143, 143, 151, 156, 157, 157, 164, 166, 173, 177, 182, 185, 198, 203, 213, 218, 218, 229, 230, 243, 251, 259, 265, 266, 267, 268, 285, 293, 294, 304, 321, 326, 331, 345, 346, 347, 354, 356, 363, 370, 379, 381, 384, 394, 395, 404, 404, 404, 411, 413, 414, 426, 458, 475, 538, 539, 652, 654, 726, 728, 736, 738, 746, 752, 756, 785, 792, 808, 823, 826, 847, 865, 878, 907, 934, 938, 938, 940, 953, 956], "highest_longitudinal_frequency_at_gamma_cm-1": 973, "frequencies_at_zone_boundary_cm-1": {"q = (0, 0, 1/2)": [27, 27, 34, 34, 60, 60, 75, 75, 79, 79, 89, 89, 96, 96, 105, 105, 117, 117, 130, 130, 134, 134, 145, 145, 157, 157, 159, 159, 166, 166, 176, 176, 191, 191, 205, 205, 214, 214, 230, 230, 237, 237, 243, 243, 261, 261, 278, 278, 284, 284, 309, 309, 326, 326, 340, 340, 350, 350, 353, 353, 364, 364, 385, 385, 393, 393, 404, 404, 405, 405, 409, 409, 420, 420, 471, 471, 539, 539, 653, 653, 727, 727, 738, 738, 751, 751, 780, 780, 803, 803, 838, 838, 867, 867, 913, 913, 936, 936, 941, 941, 955, 955], "q = (1/2, 1/2, 0)": [39, 56, 60, 63, 63, 68, 73, 73, 79, 80, 87, 87, 95, 98, 112, 113, 116, 118, 121, 127, 133, 134, 141, 143, 145, 150, 153, 160, 163, 168, 176, 181, 185, 190, 201, 203, 208, 210, 221, 229, 235, 247, 250, 254, 258, 260, 268, 279, 288, 290, 301, 308, 316, 322, 334, 347, 347, 350, 359, 365, 366, 382, 384, 389, 392, 396, 398, 402, 402, 405, 420, 420, 426, 429, 443, 444, 537, 537, 690, 704, 710, 712, 729, 737, 741, 763, 770, 793, 807, 811, 825, 831, 841, 884, 885, 897, 930, 942, 946, 951, 956, 960], "q = (1/2, 1/2, 1/2)": [41, 50, 53, 60, 67, 68, 72, 76, 80, 80, 83, 92, 98, 106, 106, 114, 117, 117, 123, 125, 132, 136, 140, 142, 145, 149, 150, 157, 159, 169, 176, 184, 185, 185, 194, 208, 213, 216, 218, 233, 240, 243, 244, 256, 260, 261, 270, 276, 285, 292, 304, 306, 313, 325, 334, 347, 351, 353, 360, 361, 370, 379, 379, 380, 390, 397, 399, 402, 405, 408, 420, 420, 428, 429, 441, 444, 536, 538, 683, 704, 717, 719, 729, 739, 744, 760, 762, 785, 805, 816, 832, 838, 851, 859, 894, 897, 931, 941, 947, 951, 957, 958], "q = (1, 0, 1/2) ≡ (0, 1, 1/2)": [48, 48, 61, 61, 66, 66, 75, 75, 83, 83, 93, 93, 99, 99, 103, 103, 111, 111, 113, 113, 132, 132, 136, 136, 145, 145, 158, 158, 163, 163, 167, 167, 196, 196, 197, 197, 211, 211, 214, 214, 234, 234, 244, 244, 276, 276, 284, 284, 292, 292, 311, 311, 322, 322, 342, 342, 348, 348, 370, 370, 375, 375, 383, 383, 391, 391, 400, 400, 403, 403, 417, 417, 422, 422, 464, 464, 538, 538, 654, 654, 726, 726, 739, 739, 751, 751, 766, 766, 819, 819, 834, 834, 859, 859, 880, 880, 935, 935, 953, 953, 966, 966], "q = (1, 0, 0) ≡ (0, 1, 0)": [48, 52, 52, 63, 63, 73, 73, 78, 81, 82, 82, 92, 98, 102, 103, 105, 107, 111, 115, 118, 129, 136, 139, 144, 145, 146, 152, 158, 162, 164, 165, 180, 181, 188, 199, 201, 206, 211, 217, 221, 223, 239, 243, 245, 268, 274, 277, 290, 290, 298, 314, 317, 317, 334, 336, 341, 356, 358, 360, 361, 372, 374, 388, 388, 388, 390, 393, 395, 407, 412, 413, 419, 420, 426, 456, 474, 538, 539, 653, 654, 725, 728, 737, 738, 745, 750, 767, 796, 803, 811, 830, 844, 855, 859, 881, 882, 934, 935, 950, 954, 965, 968]}, "dispersion_cm-1": {"(ζ, 0, 0)": {"ζ = 0": [0, 0, 0, 40, 55, 68, 74, 78, 78, 80, 83, 95, 99, 102, 106, 115, 117, "…", 938, 940, 940, 953, 956], "ζ = 1/2*": [43, 47, 55, 63, 67, 68, 70, 72, 75, 77, 89, 94, 98, 99, 103, "…", 936, 947, 949, 958, 959], "ζ = 1": [48, 52, 52, 63, 63, 73, 73, 78, 81, 82, 82, 92, 98, 102, 103, "…", 935, 950, 954, 965, 968]}, "(0, ζ, 0)": {"ζ = 0": [0, 0, 0, 40, 55, 68, 74, 78, 78, 80, 83, 96, 97, 102, 106, 115, 116, "…", 938, 938, 948, 956, 973], "ζ = 1/2*": [28, 35, 43, 60, 62, 69, 70, 71, 82, 82, 86, 90, 93, 101, 108, "…", 936, 949, 949, 961, 971], "ζ = 1": [48, 52, 52, 63, 63, 73, 73, 78, 81, 82, 82, 92, 98, 102, 103, "…", 935, 950, 954, 965, 968]}, "(0, 0, ζ)": {"ζ = 0": [0, 0, 0, 40, 55, 68, 74, 78, 78, 80, 84, 95, 97, 102, 106, 115, 116, "…", 934, 938, 940, 940, 953, 956], "ζ = 1/4*": [14, 17, 33, 36, 48, 69, 75, 75, 79, 81, 85, 92, 96, 102, 106, "…", 937, 940, 940, 954, 956], "ζ = 1/2": [27, 27, 34, 34, 60, 60, 75, 75, 79, 79, 89, 89, 95, 95, 105, 105, 117, 117, 130, 130, 134, 134, 145, 145, 157, 157, 159, 159, 166, 166, "…", 867, 867, 913, 913, 936, 936, 941, 941, 955, 955]}}, "density_of_states": {"bin_width_cm-1": 50, "percent_of_modes": [2, 11, 12, 9, 8, 7, 7, 10, 7, 1, 2, 0, 0, 2, 5, 3, 4, 3, 4, 3]}, "mean_frequency_cm-1": 378, "mean_frequency_by_element_cm-1": {"Gd": 131, "W": 196, "O": 465}, "debye_temperature_of_the_mean_frequency_K": 725, "widest_gap_cm-1": 112, "branch_groups": [{"branches": 76, "range_cm-1": [0, 492], "kinetic_energy_percent": {"O": 63, "W": 21, "Gd": 16}}, {"branches": 2, "range_cm-1": [536, 540], "kinetic_energy_percent": {"O": 100}}, {"branches": 18, "range_cm-1": [652, 919], "kinetic_energy_percent": {"O": 91}}, {"branches": 6, "range_cm-1": [930, 973], "kinetic_energy_percent": {"O": 97}}], "zero_point_energy_meV_per_atom": 70.3, "vibrational_free_energy_meV_per_atom": {"50 K": 70, "100 K": 68, "200 K": 56, "298 K": 38, "600 K": -55, "1000 K": -232}, "vibrational_entropy_J_per_K_mol_atoms": {"50 K": 2.2, "100 K": 6.6, "200 K": 14.9, "298 K": 21.7, "600 K": 36.3, "1000 K": 48.2}, "isochoric_heat_capacity_J_per_K_mol_atoms": {"50 K": 4.1, "100 K": 9.0, "200 K": 15.1, "298 K": 18.5, "600 K": 22.7, "1000 K": 24.1}, "isochoric_specific_heat_at_298_K_J_per_g_K": 0.298, "mean_on_site_force_constant_N_per_m": {"Gd": 194, "W": 934, "O": 269}, "rms_displacement_along_one_axis_at_298_K_Å": {"Gd": 0.074, "W": 0.078, "O": 0.101}, "rms_displacement_along_one_axis_at_0_K_Å": {"Gd": 0.031, "W": 0.03, "O": 0.059}, "rms_displacement_by_axis_at_298_K_Å": {"Gd": {"a": 0.073, "b": 0.074, "c": 0.074}, "W": {"a": 0.074, "b": 0.079, "c": 0.078}, "O": {"a": 0.1, "b": 0.1, "c": 0.103}}}, "measured": ["Measured: standard entropy 385 J/(mol K) (298 K)."], "ground_state": {"method": "r²SCAN", "program": "dft", "energy_above_hull_meV_per_atom": 0, "magnetic_order": "ferromagnetic", "kind_of_order_is_decided_in_this_method": false}, "notes_on_the_results": {"notes": ["The zone's boundary is listed only where a wave doubles the cell. The softest mode there has 54% of its kinetic energy on W, 29% on Gd and 18% on O, and moves the atoms mostly along a.", "The forces are those of its calculated ferromagnetic order at 0 K.", "The remaining notes are on the crystal's structure and ground state.", "Learned potentials relaxed some other structures of this formula and put them higher, and DFT didn't calculate them, so one may still be lower.", "The magnetic order is undecided, since the lowest states are too close to rank with confidence.", "The gap depends on the order: in r²SCAN and on the same k-points, another state, with opposed spins and no net moment, has a gap that is 0.05 eV wider."]}, "run_times": {"this_property": ["r²SCAN single point, 233 runs (spin-polarised): from 19 s (34 atoms, 24 k-points) to 3.2 min (68 atoms, 12 k-points) on 16 vCPUs, summing to 4.7 h.", "PBEsol+U single point (34 atoms, 24 k-points, spin-polarised): 16 s on 4 vCPUs (AMD EPYC).", "PBEsol+U single point (34 atoms, 96 k-points, spin-polarised): 30 s on 16 vCPUs (Intel Xeon).", "PBEsol+U relaxation (34 atoms, 24 k-points, spin-polarised, 7 steps): 13 s on 16 vCPUs (AMD EPYC).", "PBEsol+U single point with band energies, 3 runs (34 atoms, 96 k-points, spin-polarised): from 53 s (bands at 48 k-points) to 71 s (bands at 10 k-points) on 16 vCPUs (Intel Xeon), summing to 3.2 min.", "PBEsol+U DFPT permittivity and Born charges with their ground state (34 atoms, 24 k-points, further k-points of its own for the field's response, spin-polarised): 2.3 min on 16 vCPUs (Intel Xeon).", "phonopy, phonon spectrum and thermal properties from given force constants (34 atoms): 37 s on 4 vCPUs (Intel Xeon).", "phonopy, phonon density of states from given force constants (34 atoms): 10 s on 4 vCPUs (Intel Xeon).", "phonopy, phonon dispersion from given force constants (34 atoms): 2 s on 4 vCPUs (Intel Xeon).", "Together these used 77 vCPU-hours."]}}